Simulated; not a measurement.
{"fragment": "SiCl4", "formula": "SiCl4", "covered_by": "CO*, 6 in the cell, or 5.7 a nm²", "face": "δ-Ni₂Si(100)", "about": "Part of a network of reactions for the thermal atomic layer deposition of Ni2Si on itself. The slab was cut from the crystal at rev-vdW-DF2's lattice (a = 5.016, b = 3.715, c = 7.040 Å), and is 6.9 Å thick, with its lowest 44% of atoms held and Ni outermost. In rev-vdW-DF2 it had the lowest surface energy, by only 1 to 3%, of 57 endings of 9 low-index faces that aren't polar, each in its smallest cell, at chemical potentials midway between those of the film's equilibria with its two neighbouring solids. In rev-vdW-DF2's tests of this slab with Cl, CO and an adatom, a finer k-mesh than the energies' moved an energy of adsorption by up to 0.007 eV (0.5%), a wider cell (where the site was the same) by 0.009 eV (0.7%), and more held layers by 0.07 eV (5.0%), where the percentages are of those energies' mean size. The film is taken to be this form of the crystal, though it may grow in another, or be amorphous.", "method": "Plane-wave PAW DFT in our DFT code. rev-vdW-DF2 made the structures and vibrations, from starts that learned potentials proposed, and r²SCAN+rVV10, optB88-vdW and RPBE are single points on those structures. optB88-vdW is close kin to rev-vdW-DF2, so their agreement shows little. RPBE has no dispersion, so it binds large fragments too weakly, to the slab and to each other. A star marks what is adsorbed. Energies are electronic, with no zero-point energy unless they say so. PET-MAD ran with D3 dispersion. The slab is Ni48Si24, with its lowest 32 atoms held, in a cell of 1.05 nm² by 25 Å, with a dipole correction. Its k-mesh is 2×2 shifted for structures and 3×3 for energies, which are extrapolated from a Gaussian smearing of 0.2 eV. Each energy had a search for lower electronic states. rev-vdW-DF2's also tested for a magnet, and the other methods have spin only where it found one. In a bond or a structure the slab's atoms are marked (s) and the layer's (l), and z is from the slab's highest atom under the layer alone. Atoms count as bonded within 1.22 times the sum of their covalent radii plus 0.1 Å, and hollows of different stacking aren't told apart. Wavenumbers are with the slab held still, so by the reduced mass the stretch of a bond to one of its atoms is too low, by up to about half where that atom is much the lighter. The layer is held still too, so the stretch of a heavy atom's bond to one of its light atoms can be several times too low. The layer's copies are spectators, and whatever the equation names is added to them. Every structure has that same count, which stay whole on the slab but are arranged anew, and its energy is taken against the layer alone, as its own search arranged it, which needn't be the lowest way. What is added can squeeze the spectators into the rest of a small cell, which can cost more than on a wide face at this coverage. Only a metal atom that is added, bare or in a complex, may bond to spectators, and not if one of its ligands is their like. Any other bond to one counts as another species, and so as another step. Whether such a layer would form, or last at a process's temperature, isn't tested here.", "the_layer_alone_in_rev-vdW-DF2": {"copies_by_their_bonds": {"C to 1 Ni": 6}}, "known_errors": ["Against 9 binding energies of H, O and small molecules on Ru, Rh and Ir, derived from measurements, the mean absolute error was 0.33 eV (29% of the mean size) in rev-vdW-DF2, 0.49 (43%) in r²SCAN+rVV10, 0.33 (29%) in optB88-vdW and 0.29 (25%) in RPBE. In rev-vdW-DF2, all of them were too strong. RPBE's error is mostly that of NH₃ and two alkanes, which it binds too weakly or not at all. In rev-vdW-DF2, 7 differences between them of over 0.2 eV (0.61 on average) were 25% off, and 100% had the right sign. So rev-vdW-DF2 missed our pass mark (0.2 eV and 25%, with differences under 50% off and 85% right in sign). Trends between faces are barely tested. No measured case had a halogen, a precursor or a large ligand, or was on Mo or a compound.", "That check is of clean faces. Among spectators only two values were checked, water's binding among O on Ru and CO's barrier to burning among O on Rh (with 0.44 of a layer, against the measured 0.5), and the mean absolute error was 0.18 eV (20% of the mean size) in rev-vdW-DF2, 0.33 (37%) in r²SCAN+rVV10, 0.18 (21%) in optB88-vdW and 0.27 (30%) in RPBE. These are too few for a pass.", "A lower arrangement may exist. A fragment that is no step's reactant has seldom had such a start.", "Of 161 random states and tops on covered faces, a search twice as long from another seed found one lower by over 0.1 eV for 29 (18%), by 1.12 eV at most, and only a higher one for 25. It found one for 1 of the 2 that had none.", "In 14 random cases with no spin in the narrower cells, VASP's r²SCAN+rVV10 gave the saddles' heights over their two ends within 0.008 eV of this program's on average (1.0% of their mean size), and 0.04 eV at worst."], "search": "The learned potential PET-MAD relaxed 56 starts, and then 32 changes to the lowest. The starts brought the free molecule down onto the layer or into a hole in it, or took its poses from the clean face, so a lower form may lie behind a barrier. Another learned potential relaxed the lowest again. DFT relaxed 6 of the proposed structures.", "reaction": "SiCl4(g) → SiCl4*", "its_energy_eV": {"covered": {"rev-vdW-DF2": -0.5, "r²SCAN+rVV10": -0.6, "optB88-vdW": -0.69, "RPBE": 0.41, "range": "1.10 eV, 200% of their mean size (0.19 eV without RPBE)", "signs": "differ, but only by RPBE's"}, "clean": {"rev-vdW-DF2": -0.95, "r²SCAN+rVV10": -1.14, "optB88-vdW": -0.99, "RPBE": 0.09}}, "rise_from_the_clean_face_eV": {"rev-vdW-DF2": 0.44, "r²SCAN+rVV10": 0.55, "optB88-vdW": 0.29, "RPBE": 0.32, "range": "0.26 eV, 65% of their mean size (0.26 eV without RPBE)", "signs": "agree"}, "in_rev-vdW-DF2": {"bonded": "it lies clear of the slab", "bonded_on_the_clean_face": "Cl to 1 Ni (×2)", "bonds_to_the_slab_Å": "none, and the nearest contact is 3.42 Å", "own_bonds_Å": {"Cl1–Si2": 2.05, "Si2–Cl3": 2.05, "Si2–Cl4": 2.03, "Si2–Cl5": 2.03}, "bader_charge_e": 0.01, "bader_charges_e": {"Cl1": -0.73, "Si2": 2.86, "Cl3": -0.73, "Cl4": -0.7, "Cl5": -0.7}, "work_function_eV": {"the_layer_alone": 5.7, "with_it": 5.41}, "wavenumbers_cm-1": "16 33 34 38 45 49 140 142 206 206 207 393 555 588 601", "to_the_nearest_spectators_Å": ["Cl4–O(l) 3.44", "Cl5–O(l) 3.45", "Cl4–O(l) 3.46"], "structure_Å": "Cl1 0.00 0.00 2.60; Si2 -1.23 1.11 3.81; Cl3 -2.41 2.28 2.61; Cl4 -0.11 2.29 5.02; Cl5 -2.39 -0.13 4.91; O(l) 2.61 2.34 2.91; O(l) -2.28 -2.88 2.84; O(l) -0.23 5.02 2.91"}, "notes": ["SiCl4* is bound differently on the clean face (Cl to 1 Ni (×2)), so the two faces' values are of unlike states."], "run_times": ["a search for a fragment's layers with the learned potential PET-MAD (112 atoms): 4,357 s on 16 vCPUs (AMD EPYC).", "anneals by molecular dynamics, and relaxations with a learned potential, and not DFT (84 atoms): 110 s on one shared H100.", "relaxations with a learned potential, and not DFT, 2 runs (84 to 89 atoms): 1 to 2 s each on one shared H100.", "rev-vdW-DF2 relaxation of a slab in our DFT code, 11 runs (84 to 89 atoms): 86 to 349 s each on 16 vCPUs (AMD EPYC, Intel Xeon).", "rev-vdW-DF2 single point on a slab in our DFT code, with a search for lower electronic states, 5 runs (84 to 89 atoms): 28 to 546 s each on 16 vCPUs (AMD EPYC).", "a search for a fragment's poses with the learned potential PET-MAD (77 atoms): 363 s on 16 vCPUs (AMD EPYC).", "a search for a fragment's poses among spectators with the learned potential PET-MAD (89 atoms): 418 s on 16 vCPUs (AMD EPYC).", "r²SCAN+rVV10 single point on a slab in our DFT code, with a search for lower electronic states, 2 runs (84 to 89 atoms): 256 to 302 s each on 16 vCPUs (Intel Xeon).", "optB88-vdW single point on a slab in our DFT code, with a search for lower electronic states, 2 runs (84 to 89 atoms): 111 to 115 s each on 16 vCPUs (Intel Xeon).", "RPBE single point on a slab in our DFT code, with a search for lower electronic states, 2 runs (84 to 89 atoms): 32 to 84 s each on 16 vCPUs (AMD EPYC, Intel Xeon).", "rev-vdW-DF2 force constants of an adsorbate by finite differences in our DFT code (89 atoms): 349 s on 16 vCPUs (AMD EPYC)."]}